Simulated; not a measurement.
{"formula": "Sr3Mg2Au3Sn", "space_group": "Amm2", "property": "orbital make-up of the electronic states", "method": {"name": "r²SCAN, with Löwdin's projections of the states", "program": "our DFT code", "known_error": "In our tests on 61 crystals, our DFT code and VASP agreed within 0.05 eV on a centre and 1 point on a share nine times in ten, but another choice of orbitals often changes a share by 10 to 60% of itself, and typically moves a centre by 0.1 eV, or by 0.3 for an early metal's d and 0.7 for a metal's p."}, "notes": ["Our DFT code projects the states on free atoms' orbitals, made orthogonal by Löwdin's method, and our own script averages over energy, so counts and shares are approximate.", "A shell's centre is the mean energy of the middle 80% of its filled states, over all its element's atoms, and its marks are the means around their 10% and 90% points. Its count includes its share of the bonds, so a formally empty shell has one too.", "Energies are from the Fermi level, and states are counted down to −12 eV, or −17 for Sn 5s and Sn 5p. A shell may have gaps between its marks, so its centre is a mean and needn't be a level. Weight in a distant band can pull a mark far out, and the centre too.", "Densities of states are of both spins, and are converged to about 5%, except beside narrow peaks and in dips. Those at the Fermi level are averaged over about 0.1 eV, so beside a steep edge they take in its tail.", "The rest of the states lies in shells that aren't named, such as most elements' outer s, or in no orbital, as between the atoms. Most metals' empty p shells aren't projected on, so their neighbours' counts and shares take in part of that weight.", "The empty d shell of Sr is projected on for the shares, and not for the counts.", "The d shell of Sr is wide enough to take in part of the neighbours' states, so its weight at the Fermi level can be too high.", "These states are calculated without spin–orbit coupling, which would split Au 5d and Sn 5p."], "structure": {"cell": {"a": 4.386, "b": 13.622, "c": 7.953}, "sites": [["Sr", "2a", 0, 0, 0], ["Sr", "4d", 0, 0.1993, 0.3587], ["Mg", "4e", 0.5, 0.1181, 0.6881], ["Au", "2a", 0, 0, 0.5945], ["Au", "4e", 0.5, 0.1762, 0.0579], ["Sn", "2b", 0.5, 0, 0.3448]], "relaxed_in": "r²SCAN", "starting_structure": "a calculated one, made by putting other elements into a structure from the Materials Project or the Crystallography Open Database and relaxing it with the learned potential PET-OMat"}, "values": {"filled_shells": {"Au 5d": {"electrons_per_atom": 9.8, "centre_eV": -4.76, "lower_mark_eV": -5.2, "upper_mark_eV": -4.4}, "Sn 5s": {"electrons_per_atom": 1.8, "centre_eV": -7.06, "lower_mark_eV": -8.5, "upper_mark_eV": -3.1}, "Sn 5p": {"electrons_per_atom": 3.8, "centre_eV": -1.96, "lower_mark_eV": -5.2, "upper_mark_eV": -0.3}}, "states_at_the_fermi_level_per_eV_per_atom": 0.56, "mean_states_per_eV_per_atom_in_ranges_from_the_fermi_level": {"−1.5 to 0 eV": 0.43, "−0.3 to 0 eV": 0.43, "0 to 0.3 eV": 0.63, "0 to 1.5 eV": 0.46}, "shares_at_the_fermi_level_percent": {"Sr 4d": 40, "Sn 5p": 20, "Au 5d": 3, "the rest": 36}, "states_at_the_fermi_level_per_eV_per_atom_of_its_element": {"Sr 4d": 0.67, "Au 5d": 0.058, "Sn 5s": 0.023, "Sn 5p": 0.99}}, "ground_state": {"method": "r²SCAN", "program": "our DFT code", "energy_above_hull_meV_per_atom": 49, "magnetic_order": "none"}, "notes_on_the_results": {"notes": ["Within 1.5 eV of the Fermi level the density of states, per eV and atom and averaged over about 0.1 eV, is highest (0.64) at +0.20 eV. It stays above half of that from −1.38 to +1.18 eV. Within 1.5 eV of the Fermi level it is lowest (0.29) at +1.25 eV."]}, "run_times": {"this_property": ["Our DFT code, r²SCAN single point with density of states, 2 runs (9 atoms, 200 k-points, 1,500-point k-mesh for the density of states): 47 to 56 s each on 16 vCPUs (AMD EPYC).", "Of these, the runs added for the analysis of the shells (methods run: r²SCAN) used 13 vCPU-minutes.", "Of these, the runs added for the analysis of the Fermi level (methods run: r²SCAN) used 15 vCPU-minutes.", "A calculation may also rest on runs that weren't added for it."]}}